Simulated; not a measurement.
{"formula": "La3NiAlS7", "space_group": "P6_3", "property": "surface energy and band edges", "of": {"face": "(2 0 -2 1)", "terminations": ["S, with NiS3 at 0.27 Å, S at 0.54 Å and S at 0.71 Å beneath it as cut", "S, with S at 0.14 Å and S at 0.39 Å beneath it as cut"]}, "method": {"name": "r²SCAN on a slab", "program": "dft"}, "notes": ["Those differ slightly, which adds to the error of any difference between the runs, and can by itself fail a check.", "The slab's two sides differ, so its energy and stress are their means, and any pair of numbers is in the order of the terminations.", "The slab is bare and stoichiometric. A learned potential (PET-OMat) chose its cut.", "The remaining notes are on the crystal's structure and ground state.", "r²SCAN can choose the wrong magnetic order, or give one to a crystal that really has none."], "caution": "Some of these results are doubtful; see the notes after them.", "structure": {"cell": {"a": 10.134, "c": 6.13}, "sites": [["La", "6c", 0.1439, 0.3736, 0], ["Ni", "2a", 0, 0, 0.3053], ["Al", "2b", "1/3", "2/3", 0.4229], ["S", "2b", "1/3", "2/3", 0.7846], ["S", "6c", 0.0875, 0.2227, 0.5644], ["S", "6c", 0.0999, 0.579, 0.2793]], "relaxed_in": "r²SCAN", "starting_structure": "a calculated one from the Materials Project", "slab": {"atoms": 120, "thickness_A": 17.8, "surface_cell": {"a": 10.13, "b": 15.91, "gamma": 71.4}}}, "values": {"mean_surface_energy_J_per_m2": null, "ionisation_energy_eV": null, "electron_affinity_eV": null}, "ground_state": {"method": "r²SCAN", "program": "dft", "energy_above_hull_meV_per_atom": 0, "magnetic_order": "antiferromagnetic"}, "notes_on_the_results": {"notes": ["As cut, the slab has an electric field inside, from a polar cut or from charge that passes between its sides, and it wasn't relaxed. Another termination of this face needn't have one. Such a field tilts a slab's levels, and makes its energy depend on its thickness. So its figures are unreliable, and none is given as a value.", "The cut breaks 9.8 La–S (2.89 to 3.06 Å), 2.0 Ni–S (2.46 to 2.53 Å) and 0.7 Al–S (2.25 Å) bonds per nm², besides 3.3 La–S (3.71 Å) contacts, for the two new faces together.", "The remaining notes are on the crystal's structure and ground state.", "Without a U, the gap in r²SCAN of a compound with moments on an open d shell can be several times too narrow."], "on_the_method": {"known_error": "None applies, since it gives no value."}}, "run_times": {"this_property": ["The learned potential PET-OMat, first guess at the structure, which DFT may not use (24 atoms): 16 s on 4 vCPUs (AMD EPYC).", "The learned potential PET-OMat, screening and relaxations of candidate slabs, 6 runs: from 70 s (at most 96 atoms, 1 face) to 6.9 min (at most 96 atoms, 12 faces) on 16 vCPUs, summing to 17 min.", "r²SCAN single point, 26 runs (spin-polarised): from 26 s (24 atoms, 28 k-points) to 7.0 min (24 atoms, 456 k-points) on 16 vCPUs (AMD EPYC), summing to 71 min.", "r²SCAN single point (120 atoms, 24 k-points, spin-polarised, cell with vacuum): 16 min on 32 vCPUs (AMD EPYC).", "r²SCAN single point, 3 runs (24 atoms, spin-polarised): from 33 s (16 k-points) to 71 s (20 k-points) on 4 vCPUs (AMD EPYC), summing to 2.8 min.", "r²SCAN relaxation in a fixed cell, 8 runs (spin-polarised, cell with vacuum): from 90 s (48 atoms, 6 k-points, 6 steps) to 8.3 min (96 atoms, 8 k-points, 7 steps) on 16 vCPUs (AMD EPYC), summing to 28 min.", "r²SCAN single point with band energies, 4 runs (bands at 17 k-points, spin-polarised, cell with vacuum): from 4.8 min (72 atoms, 15 k-points) to 9.3 min (96 atoms, 10 k-points) on 16 vCPUs (AMD EPYC), summing to 28 min.", "r²SCAN single point with band energies (24 atoms, 16 k-points, bands at 1 k-point, spin-polarised): 33 s on 4 vCPUs (AMD EPYC).", "HSE06 single point with band energies (24 atoms, 16 k-points, bands at 2 k-points, spin-polarised): 2.2 min on 16 vCPUs (AMD EPYC).", "HSE06 single point, unfinished (48 atoms, 6 k-points, spin-polarised, cell with vacuum): 5.0 h on 16 vCPUs (AMD EPYC).", "HSE06 single point (48 atoms, 4 k-points, spin-polarised, cell with vacuum): 79 min on 16 vCPUs (AMD EPYC).", "HSE06 single point, 2 runs (72 atoms, spin-polarised, cell with vacuum): 48 min (2 k-points) and 53 min (3 k-points) on 32 vCPUs (AMD EPYC).", "r²SCAN single point, 2 runs (72 atoms, spin-polarised, cell with vacuum): 3.9 min (4 k-points) and 26 min (36 k-points) on 16 vCPUs (AMD EPYC).", "r²SCAN single point, 2 runs (96 atoms, 30 k-points, spin-polarised, cell with vacuum): 1.9 to 2.0 h each on 32 vCPUs (AMD EPYC).", "r²SCAN single point, with its SCF unconverged (96 atoms, 30 k-points, spin-polarised, cell with vacuum): 2.0 h on 32 vCPUs (AMD EPYC).", "r²SCAN single point, out of memory (96 atoms, 30 k-points, spin-polarised, cell with vacuum): 3 s on 32 vCPUs (AMD EPYC).", "Together these used 401 vCPU-hours.", "These runs were for 10 cuts of its faces together."]}}